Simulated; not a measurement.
{"formula": "TlCuCrS3", "space_group": "P2_1/m", "property": "magnetocrystalline anisotropy and orbital moments", "method": {"name": "r²SCAN with spin–orbit coupling, in the projected form, by second variation, summed by tetrahedra", "program": "dft", "known_error": "On 20 ferromagnetic metals in our tests, given their measured structures and orders, it had the measured easy direction for 16 and the anisotropy constant within a factor of two for 10, but another order can reverse its sign. r²SCAN has no unique form for spins that can tilt. On 60 random magnets with small cells, in the DFT code but with smearing, older PAW data and coarser k-meshes, the spin–orbit part in its multicollinear form, which we trust less, differed from the projected form's by a median of 21%, and had the other sign for 6. In the projected form, second variation came within 10% of self-consistent runs for 56 of the 58 of those that had both."}, "notes": ["With so heavy an element, second variation can be a third off a self-consistent result.", "The anisotropy is for 0 K, and includes the dipolar energy. We haven't tested the orbital moments against measurements.", "An element's sites are numbered as they come in the structure.", "The remaining notes are on the crystal's structure and ground state.", "Without a U, r²SCAN can turn an insulating sulfide or selenide with moments into a metal, as r²SCAN did GaV₄S₈ in our tests, though most such metals had no gap in HSE06 either.", "r²SCAN can give a metal moments that are too large, or that the real one lacks, and can choose the wrong order."], "caution": "Some of these results are doubtful; see the notes after them.", "structure": {"cell": {"a": 8.084, "b": 3.601, "c": 9.09, "beta": 113.04}, "sites": [["Tl", "2e", 0.2341, 0.25, 0.2487], ["Cu", "2e", 0.0806, 0.25, 0.6029], ["Cr", "2e", 0.6807, 0.25, 0.1485], ["S", "2e", 0.1228, 0.25, 0.8638], ["S", "2e", 0.5259, 0.25, 0.8662], ["S", "2e", 0.7727, 0.25, 0.4413]], "relaxed_in": "r²SCAN", "starting_structure": "a calculated one from the Alexandria database"}, "values": {"anisotropy_constant_MJ_per_m3": 0.0017, "anisotropy_energy_meV_per_magnetic_atom": 0.0013, "hard_axis": "[3 0 −4]", "direction_is_clear_of_the_k_point_error": false, "spin_magnetisation_T": 0.22, "orbital_moments_μB": {"spins along [403]": {"Tl": 0.004, "Cu": 0.014, "Cr": -0.021, "S3": -0.002}, "spins along b": {"Tl": 0.004, "Cu": 0.018, "Cr": -0.02, "S3": 0.001}}}, "ground_state": {"method": "r²SCAN", "program": "dft", "energy_above_hull_meV_per_atom": 41, "magnetic_order": "ferromagnetic"}, "notes_on_the_results": {"notes": ["Spin–orbit coupling is added to the collinear state by second variation. In r²SCAN the spin moments within atomic spheres are Cu −0.14, Cr 2.63, S1 −0.10, S2 −0.13, S3 −0.13 μB.", "The easiest direction comes out as [403]. Spins along b cost 0.0013 meV per magnetic atom more, and along [3 0 −4], the hardest, 0.1038. The barrier between the first two is K = 0.0017 MJ/m³, to within about 0.0081 from the k-points and how they are summed. K is too near its error, so which direction is easier isn't settled.", "In meV per magnetic atom, the energy along b less that along [403] is made of +0.0119 from spin–orbit coupling in second variation with smearing, +0.0054 from removing the smearing and −0.0160 from the dipolar fields between the atoms (without a sample's shape). Half the change in each element's spin–orbit energy is Tl −0.0102, Cu +0.0169, Cr +0.0149, S −0.0101. That splits what two elements cause together equally between them, and would add up to the first part if second order were exact.", "Orbital moments are means over a site's atoms, projected on orthogonalised (Löwdin) atomic orbitals, in second variation, and positive where parallel to the atom's spin.", "The anisotropy field 2|K|/M would be 0.0187 T and the hardness 0.21, but no field, magnetic hardness or energy product is given as a value, since K's sign isn't settled.", "The dipolar part is summed over the spin density of the run without spin–orbit coupling. It leaves out each atom's field on itself, taking an atom to be all the points that lie nearest to it. With touching spheres as the atoms, it would be −0.0151 meV per magnetic atom, in place of −0.0160.", "In its projected form, r²SCAN sees the spin density only along the direction that is being tested, so a tilt of the spins away from that direction has no exchange field.", "The finest k-mesh has 1,536 points. The directions' energies are summed on it by tetrahedra, which have no smearing but converge more slowly with the k-mesh. The density, the spin and orbital moments and the elements' shares have a Gaussian smearing of 0.1 eV. The PAW data and the cutoff, of 528 eV, are the defaults of the DFT code."]}, "run_times": {"this_property": ["r²SCAN single point (12 atoms, 192 k-points, spin-polarised): 58 s on 8 vCPUs (Intel Xeon).", "NumPy and SciPy, dipolar sum over the spin density: 12 s on 8 vCPUs (Intel Xeon).", "r²SCAN single point with force-theorem magnetic anisotropy, continued from the converged state (12 atoms, 192 k-points, 1,536-point k-mesh for the non-self-consistent bands, spin-polarised): 13 min on 8 vCPUs (Intel Xeon).", "Together these used 2.0 vCPU-hours."]}}